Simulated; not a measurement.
{"material": "amorphous Sr₀.₇Zr₀.₃O₁.₃ on monolayer WS₂", "family": "amorphous insulators on monolayer channels", "design": {"channel": "WS2", "host": "Sr", "guest": "Zr", "share": 0.3, "nitrogen": 0}, "what": "one periodic stack of amorphous Sr₀.₇Zr₀.₃O₁.₃ and monolayer WS₂, with two interfaces", "formula": "Sr33W12Zr14H8O65S24", "method": "A stack is periodic, with one perfect trigonal prismatic sheet of 12 formula units between the two faces of a film of the insulator. The film was melted and quenched alone by the learned potential PET-MAD, with every mass set to 25 u, and four hydrogens on each face, which extra anions balance (two H₂O in an oxide). Restraints kept it within 21 Å, the anions apart, and each hydrogen on an anion near its face. That potential, with D3's dispersion, laid the sheet on the film and set the stack's height. Then r²SCAN+rVV10 relaxed its atoms for up to about eight steps at Γ, and r²SCAN at one other k-point lined up the sheet and the film's middle by the potentials at their atoms. The insulator's edges are medians over 6 cells of the glass alone, which PET-MAD quenched and r²SCAN relaxed. They are from PBE0 with 1/ε∞ of exact exchange, in one snapshot of PET-MAD's zero-point and 300 K vibrations. The sheet is cut from the 2H crystal, as r²SCAN+rVV10 relaxes that. Its edges are the free sheet's in HSE06, each moved as spin–orbit coupling moves r²SCAN's. The code is our DFT code, but for the crystal, the spin–orbit shifts and the glass's ε∞, which are VASP's.", "check_against_measurements": {"summary": "This method failed its check, against 20 barriers for holes by photoemission on MoS₂ and WS₂ of one or more layers. A change of insulator was 1.31 eV off (root mean square), where 0.5 was allowed and predicting no change gives 1.28. The values were 1.0 eV off, and the worst, one each of TiO₂ and ZnO, 2.5 eV. Three changes of channel on silica were 0.95 eV off, against 0.57. Six conduction edges by internal photoemission were from 0.4 eV too low to 1.4 eV too high. These figures are from before hydrogen was tethered to the anions in the melt. The channel's gap, which the barrier for electrons subtracts, is unchecked, as are the density, the permittivity and the bonds.", "properties": {}}, "caveats": ["The barriers rest on the dipoles of the film's faces, which the potential and the assumed amount of hydrogen set, and the standard errors leave that out. The potential feels no long-range field, and nothing keeps a film unpolarised. So a stack's barriers are for the film's middle, between faces whose own can differ by 2 eV. An insulator that is grown on a sheet may meet it quite differently, and its screening of the sheet's gap isn't included.", "A stack has a gap if r²SCAN gives it over 0.3 eV at its one k-point. The others are averaged in, and the mean is unsound if they are the majority.", "By our own rule, a cell is partly crystallised if its cations' strongest Bragg peak is over half a perfect crystal's. Glassy ones have 0.15 to 0.4 of it, and some lie between.", "The hybrid's gaps of these glasses can miss those of real films by about 2 eV either way. Silica's is 9.9 eV against a measured 8.9 (Afanas'ev and Stesmans, 2000).", "The quick quench leaves defects in some films, such as molecules of water, or silicon with under four anions."], "this_stack": {"electron_barrier_ev": 3.396, "hole_barrier_ev": -0.401, "r2scan_gap_at_one_k_point_ev": 0.799}, "mean_of_all_stacks": {"electron_barrier_ev": 3.346, "hole_barrier_ev": -0.35, "percent_with_a_gap": 86.667}, "partly_crystallised": false, "strongest_bragg_peak_of_the_cations": 0.327, "closest_pair_across_without_hydrogen": {"atoms": "S–O", "angstrom": 2.72}, "hydrogens_on_no_anion": 0, "oxygens_with_two_or_more_hydrogens": 0, "quench_ps": 15.9, "structure_from_learned_potential": {"lattice_angstrom": [[10.97, 0.0, 0.0], [-5.485, 9.5, 0.0], [0.0, 0.0, 25.763]], "sites_fractional": [["W", 0.1789, 0.6719, 0.0499], ["S", 0.844, 0.3382, 0.9912], ["S", 0.8472, 0.34, 0.1115], ["W", 0.3465, 0.006, 0.0516], ["S", 0.0122, 0.6709, 0.9895], ["S", 0.0132, 0.6727, 0.111], ["W", 0.1806, 0.1714, 0.0504], ["S", 0.8459, 0.8375, 0.9892], ["S", 0.8449, 0.8367, 0.1082], ["W", 0.3455, 0.5045, 0.0501], ["S", 0.0135, 0.1718, 0.9898], ["S", 0.0126, 0.1715, 0.1103], ["W", 0.5126, 0.8382, 0.051], ["S", 0.1781, 0.5045, 0.9892], ["S", 0.1784, 0.5053, 0.1098], ["W", 0.5125, 0.3386, 0.0511], ["S", 0.1821, 0.0053, 0.9899], ["S", 0.1776, 0.0042, 0.1116], ["W", 0.6776, 0.6706, 0.0495], ["S", 0.3467, 0.3382, 0.9899], ["S", 0.346, 0.3394, 0.1113], ["W", 0.8448, 0.0048, 0.0494], ["S", 0.5109, 0.6716, 0.9892], ["S", 0.5126, 0.6706, 0.1109], ["W", 0.6784, 0.1715, 0.0515], ["S", 0.3471, 0.8399, 0.9909], ["S", 0.3448, 0.837, 0.1116], ["W", 0.8462, 0.5059, 0.0507], ["S", 0.5128, 0.1721, 0.9906], ["S", 0.5127, 0.1735, 0.1125], ["W", 0.0142, 0.8387, 0.0499], ["S", 0.6785, 0.5037, 0.9901], ["S", 0.6805, 0.5072, 0.1108], ["W", 0.0119, 0.3382, 0.0502], ["S", 0.6777, 0.0057, 0.9897], ["S", 0.6794, 0.0044, 0.1113], ["Zr", 0.7147, 0.9485, 0.772], ["O", 0.8065, 0.6981, 0.5728], ["Sr", 0.6701, 0.2097, 0.8371], ["Zr", 0.2749, 0.0137, 0.633], ["Sr", 0.2234, 0.2043, 0.5197], ["O", 0.8649, 0.9978, 0.5519], ["Sr", 0.611, 0.0244, 0.6473], ["Zr", 0.0298, 0.6193, 0.7225], ["Sr", 0.8837, 0.2372, 0.5547], ["Sr", 0.82, 0.9468, 0.3417], ["O", 0.6596, 0.0907, 0.7419], ["Sr", 0.8294, 0.3155, 0.3253], ["O", 0.2266, 0.0697, 0.7985], ["Sr", 0.4723, 0.9434, 0.3451], ["O", 0.7337, 0.2626, 0.6238], ["O", 0.8128, 0.4421, 0.2509], ["O", 0.7016, 0.9794, 0.8469], ["O", 0.1314, 0.0601, 0.6734], ["Sr", 0.9671, 0.1021, 0.8666], ["Zr", 0.7977, 0.6227, 0.2466], ["Zr", 0.428, 0.3058, 0.3999], ["O", 0.3612, 0.4872, 0.565], ["Sr", 0.4605, 0.8194, 0.8736], ["O", 0.7831, 0.4742, 0.8711], ["O", 0.2889, 0.175, 0.2363], ["Sr", 0.5674, 0.2223, 0.5544], ["O", 0.5833, 0.8006, 0.3833], ["O", 0.4787, 0.7968, 0.7765], ["O", 0.3415, 0.4164, 0.4509], ["Sr", 0.6978, 0.7034, 0.6651], ["O", 0.0819, 0.34, 0.5006], ["O", 0.1884, 0.8153, 0.6829], ["Zr", 0.1973, 0.8978, 0.8525], ["O", 0.3514, 0.1356, 0.4549], ["Sr", 0.6946, 0.2648, 0.439], ["O", 0.0938, 0.7685, 0.791], ["O", 0.0932, 0.7059, 0.2856], ["O", 0.7743, 0.7609, 0.4678], ["O", 0.4282, 0.47, 0.3514], ["O", 0.8085, 0.4016, 0.5204], ["O", 0.202, 0.562, 0.4238], ["O", 0.797, 0.9532, 0.6673], ["O", 0.0169, 0.9025, 0.8806], ["O", 0.4527, 0.7, 0.4776], ["Sr", 0.0299, 0.5311, 0.8453], ["Zr", 0.2654, 0.5233, 0.5067], ["O", 0.2806, 0.4972, 0.2253], ["Zr", 0.3393, 0.2843, 0.7958], ["Sr", 0.538, 0.2844, 0.2561], ["Sr", 0.3425, 0.8822, 0.498], ["Zr", 0.1332, 0.634, 0.3509], ["O", 0.6499, 0.9125, 0.2654], ["O", 0.9141, 0.2884, 0.8765], ["Sr", 0.8954, 0.5413, 0.601], ["Zr", 0.3734, 0.5888, 0.7554], ["O", 0.2067, 0.7439, 0.8863], ["O", 0.3622, 0.2052, 0.5934], ["Sr", 0.2797, 0.683, 0.6269], ["O", 0.4494, 0.5152, 0.812], ["Sr", 0.1992, 0.3039, 0.2909], ["O", 0.4381, 0.6125, 0.681], ["O", 0.809, 0.1434, 0.3932], ["O", 0.0356, 0.0404, 0.4621], ["Sr", 0.7876, 0.6402, 0.3905], ["O", 0.6032, 0.5267, 0.2225], ["O", 0.2419, 0.8524, 0.3883], ["O", 0.1861, 0.6361, 0.5404], ["O", 0.744, 0.6954, 0.3065], ["O", 0.2223, 0.1643, 0.3687], ["O", 0.8468, 0.6043, 0.6931], ["O", 0.5334, 0.3154, 0.7847], ["O", 0.0762, 0.8218, 0.4798], ["Sr", 0.0116, 0.9273, 0.748], ["Zr", 0.1473, 0.9733, 0.4152], ["Sr", 0.0715, 0.531, 0.2274], ["O", 0.6057, 0.4314, 0.4417], ["O", 0.8902, 0.4373, 0.7641], ["Sr", 0.0069, 0.3024, 0.7215], ["Sr", 0.6953, 0.5682, 0.8047], ["O", 0.4821, 0.0356, 0.2578], ["Sr", 0.8529, 0.979, 0.2083], ["Sr", 0.3793, 0.9547, 0.7521], ["O", 0.0541, 0.5175, 0.6635], ["O", 0.9867, 0.0915, 0.2777], ["Sr", 0.0703, 0.2667, 0.4134], ["Sr", 0.6941, 0.9323, 0.464], ["O", 0.9287, 0.5219, 0.3848], ["Sr", 0.1141, 0.9415, 0.2802], ["O", 0.1808, 0.5621, 0.7627], ["O", 0.7433, 0.7794, 0.7587], ["O", 0.599, 0.0681, 0.4988], ["O", 0.9261, 0.8072, 0.2137], ["Sr", 0.6738, 0.3169, 0.7082], ["Zr", 0.4077, 0.6161, 0.3986], ["Sr", 0.5903, 0.5676, 0.512], ["O", 0.5495, 0.2473, 0.3543], ["O", 0.263, 0.3515, 0.7391], ["O", 0.3831, 0.9343, 0.5924], ["Sr", 0.5083, 0.6475, 0.2756], ["O", 0.3392, 0.6826, 0.3346], ["O", 0.9269, 0.0861, 0.775], ["O", 0.4401, 0.1068, 0.6808], ["O", 0.0468, 0.2379, 0.6241], ["O", 0.4119, 0.0003, 0.8478], ["O", 0.0926, 0.9697, 0.577], ["O", 0.2323, 0.2725, 0.8653], ["Sr", 0.0066, 0.5739, 0.4735], ["Zr", 0.9323, 0.8604, 0.5187], ["Sr", 0.3001, 0.3492, 0.6452], ["Zr", 0.9736, 0.036, 0.6233], ["O", 0.0752, 0.439, 0.3144], ["O", 0.9933, 0.8757, 0.3656], ["H", 0.3163, 0.479, 0.194], ["H", 0.4329, 0.9863, 0.227], ["H", 0.5989, 0.9602, 0.2546], ["H", 0.2671, 0.1782, 0.2004], ["H", 0.9611, 0.8365, 0.9072], ["H", 0.7676, 0.484, 0.9072], ["H", 0.9009, 0.3037, 0.9124], ["H", 0.2747, 0.3601, 0.8839]]}, "structure_after_r2scan": {"lattice_angstrom": [[10.97, 0.0, 0.0], [-5.485, 9.5, 0.0], [0.0, 0.0, 25.763]], "sites_fractional": [["W", 0.2086, 0.7103, 0.0497], ["S", 0.8751, 0.3779, 0.9911], ["S", 0.877, 0.3785, 0.112], ["W", 0.3766, 0.0443, 0.0509], ["S", 0.042, 0.7091, 0.9887], ["S", 0.0439, 0.7124, 0.1116], ["W", 0.2098, 0.2102, 0.0506], ["S", 0.8741, 0.8758, 0.9889], ["S", 0.8777, 0.8772, 0.1086], ["W", 0.3752, 0.5431, 0.0512], ["S", 0.0443, 0.2114, 0.9894], ["S", 0.0419, 0.2094, 0.1114], ["W", 0.5421, 0.8769, 0.0508], ["S", 0.2093, 0.5431, 0.9892], ["S", 0.2081, 0.5448, 0.1111], ["W", 0.543, 0.3775, 0.0517], ["S", 0.2116, 0.045, 0.9893], ["S", 0.208, 0.042, 0.1112], ["W", 0.7083, 0.7097, 0.0505], ["S", 0.377, 0.3774, 0.9902], ["S", 0.3755, 0.3766, 0.1122], ["W", 0.8754, 0.0441, 0.0492], ["S", 0.5409, 0.7095, 0.9897], ["S", 0.5428, 0.7104, 0.1121], ["W", 0.7084, 0.2109, 0.0515], ["S", 0.3762, 0.8778, 0.9896], ["S", 0.3748, 0.8759, 0.1116], ["W", 0.8767, 0.5459, 0.0511], ["S", 0.543, 0.2116, 0.9902], ["S", 0.5419, 0.2104, 0.1128], ["W", 0.0436, 0.8767, 0.0494], ["S", 0.7084, 0.5431, 0.9902], ["S", 0.7109, 0.5457, 0.1122], ["W", 0.0429, 0.3772, 0.0505], ["S", 0.7074, 0.0449, 0.9894], ["S", 0.7092, 0.0433, 0.1114], ["Zr", 0.7194, 0.9373, 0.7697], ["O", 0.7996, 0.6814, 0.5739], ["Sr", 0.6782, 0.199, 0.8328], ["Zr", 0.2661, 0.0016, 0.6333], ["Sr", 0.2125, 0.1953, 0.5201], ["O", 0.8487, 0.9791, 0.5558], ["Sr", 0.6073, 0.0068, 0.6479], ["Zr", 0.0279, 0.6084, 0.7227], ["Sr", 0.8731, 0.2201, 0.5535], ["Sr", 0.8054, 0.9451, 0.3419], ["O", 0.6613, 0.0807, 0.7416], ["Sr", 0.8115, 0.3164, 0.328], ["O", 0.2261, 0.0593, 0.8009], ["Sr", 0.4559, 0.9379, 0.3438], ["O", 0.7342, 0.2461, 0.6251], ["O", 0.7955, 0.434, 0.2487], ["O", 0.7045, 0.9672, 0.8455], ["O", 0.1281, 0.0531, 0.6743], ["Sr", 0.9709, 0.0919, 0.8652], ["Zr", 0.7757, 0.607, 0.2383], ["Zr", 0.4097, 0.2944, 0.3993], ["O", 0.3482, 0.4805, 0.5642], ["Sr", 0.4631, 0.8038, 0.8677], ["O", 0.7878, 0.4659, 0.8713], ["O", 0.2687, 0.1584, 0.2371], ["Sr", 0.5582, 0.2007, 0.5599], ["O", 0.5822, 0.7655, 0.3825], ["O", 0.482, 0.787, 0.7733], ["O", 0.3273, 0.4079, 0.4491], ["Sr", 0.6972, 0.6908, 0.665], ["O", 0.0718, 0.3256, 0.5011], ["O", 0.18, 0.8064, 0.6851], ["Zr", 0.2013, 0.8871, 0.8526], ["O", 0.3343, 0.1242, 0.4535], ["Sr", 0.6675, 0.2456, 0.4408], ["O", 0.091, 0.7549, 0.7936], ["O", 0.091, 0.6996, 0.2853], ["O", 0.7624, 0.7446, 0.4703], ["O", 0.4123, 0.4549, 0.3489], ["O", 0.7902, 0.3827, 0.5206], ["O", 0.182, 0.5498, 0.4245], ["O", 0.7942, 0.9419, 0.6719], ["O", 0.0347, 0.9044, 0.8876], ["O", 0.434, 0.6909, 0.4758], ["Sr", 0.0341, 0.5201, 0.8445], ["Zr", 0.2485, 0.5136, 0.5062], ["O", 0.2674, 0.4827, 0.2245], ["Zr", 0.3404, 0.2751, 0.7963], ["Sr", 0.513, 0.2734, 0.2592], ["Sr", 0.3251, 0.8707, 0.4983], ["Zr", 0.1214, 0.6294, 0.3533], ["O", 0.6247, 0.9029, 0.2683], ["O", 0.9162, 0.2764, 0.8791], ["Sr", 0.8911, 0.5245, 0.6007], ["Zr", 0.3735, 0.5764, 0.7542], ["O", 0.2094, 0.7327, 0.8892], ["O", 0.3529, 0.1931, 0.593], ["Sr", 0.2744, 0.6704, 0.6255], ["O", 0.4502, 0.5055, 0.8121], ["Sr", 0.1784, 0.2886, 0.2917], ["O", 0.4368, 0.5987, 0.6799], ["O", 0.7889, 0.1332, 0.3924], ["O", 0.0184, 0.0292, 0.4641], ["Sr", 0.7612, 0.6355, 0.3865], ["O", 0.5775, 0.5134, 0.2173], ["O", 0.2236, 0.8435, 0.3869], ["O", 0.1643, 0.6202, 0.541], ["O", 0.744, 0.702, 0.2964], ["O", 0.2006, 0.1548, 0.3694], ["O", 0.8426, 0.5891, 0.6948], ["O", 0.5319, 0.3015, 0.7842], ["O", 0.0661, 0.8151, 0.4805], ["Sr", 0.0155, 0.9162, 0.748], ["Zr", 0.1287, 0.964, 0.4162], ["Sr", 0.0616, 0.5196, 0.2313], ["O", 0.5898, 0.4219, 0.4388], ["O", 0.8882, 0.4237, 0.7657], ["Sr", 0.003, 0.2901, 0.7207], ["Sr", 0.7004, 0.5533, 0.8014], ["O", 0.4699, 0.0317, 0.2559], ["Sr", 0.8195, 0.9476, 0.2117], ["Sr", 0.3814, 0.9477, 0.7511], ["O", 0.0517, 0.507, 0.6641], ["O", 0.969, 0.0722, 0.2734], ["Sr", 0.0522, 0.2562, 0.4143], ["Sr", 0.6758, 0.9109, 0.4643], ["O", 0.9146, 0.5233, 0.3834], ["Sr", 0.0896, 0.9221, 0.2812], ["O", 0.1827, 0.5538, 0.7627], ["O", 0.7474, 0.7681, 0.7599], ["O", 0.5833, 0.0505, 0.4991], ["O", 0.9113, 0.7847, 0.2023], ["Sr", 0.6723, 0.3037, 0.7074], ["Zr", 0.3918, 0.5998, 0.3992], ["Sr", 0.5784, 0.5499, 0.5127], ["O", 0.5295, 0.2322, 0.3535], ["O", 0.2636, 0.341, 0.7394], ["O", 0.3726, 0.9198, 0.5927], ["Sr", 0.4929, 0.6387, 0.2784], ["O", 0.3289, 0.6765, 0.3374], ["O", 0.9301, 0.0771, 0.7749], ["O", 0.4382, 0.096, 0.6788], ["O", 0.04, 0.2259, 0.6232], ["O", 0.4141, 0.9868, 0.8469], ["O", 0.0828, 0.957, 0.5787], ["O", 0.2356, 0.2674, 0.867], ["Sr", 0.9833, 0.5644, 0.4731], ["Zr", 0.9204, 0.8481, 0.5206], ["Sr", 0.2945, 0.339, 0.6446], ["Zr", 0.9674, 0.0248, 0.625], ["O", 0.0587, 0.4274, 0.3159], ["O", 0.9731, 0.8686, 0.3665], ["H", 0.3213, 0.4646, 0.1992], ["H", 0.4136, 0.9814, 0.2263], ["H", 0.5784, 0.9539, 0.2554], ["H", 0.2306, 0.1575, 0.2034], ["H", 0.9692, 0.8203, 0.9061], ["H", 0.7662, 0.4751, 0.9067], ["H", 0.8956, 0.2992, 0.9128], ["H", 0.2805, 0.3622, 0.8802]]}, "definitions": "The barrier for holes is the channel's valence edge less the insulator's, and that for electrons is the insulator's conduction edge less the channel's. By our own rule, the glass's valence edge passes over one filled level for every 20 anions, which in oxides usually puts it 0.2 to 0.7 eV under the highest, and with nitrogen can put it further. Its conduction edge passes over up to as many empty levels that are spread over fewer than ten atoms.", "run_times": ["r²SCAN and HSE06 on the channel in our DFT code, 2 runs (3 to 12 atoms): 22 to 28 s each on 16 vCPUs (AMD EPYC, Intel Xeon).", "melt, quench and vibrations of the glass with PET-MAD, 6 runs (99 atoms): 1,698 to 3,676 s each on 4 vCPUs (AMD EPYC).", "r²SCAN relaxation of the glass in our DFT code, 6 runs (99 atoms): 137 to 946 s each on 16 vCPUs (AMD EPYC, Intel Xeon).", "levels of the glass in our DFT code, once with HSE06 and twice with dielectric-dependent PBE0, 6 runs (99 atoms): 280 to 644 s each on 16 vCPUs (AMD EPYC, Intel Xeon).", "melt and quench of the film with PET-MAD, 16 runs (120 atoms): 625 to 4,192 s each on 4 vCPUs (AMD EPYC, Intel Xeon).", "relaxation of the sheet on the film with PET-MAD and D3, 16 runs (156 atoms): 292 to 916 s each on 4 vCPUs (AMD EPYC).", "r²SCAN+rVV10 relaxation of the stack in our DFT code, 15 runs (156 atoms): 89 to 146 s each on 16 vCPUs (AMD EPYC, Intel Xeon).", "r²SCAN+rVV10 relaxation of the stack in our DFT code, with no result as it stopped with an error, 2 runs: 159 to 172 s each on 16 vCPUs (AMD EPYC)."]}